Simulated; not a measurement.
{"formula": "MgIrAgZn", "space_group": "F-43m", "property": "plasma frequency and Fermi velocity", "method": {"name": "r²SCAN", "program": "The DFT code and BoltzTraP2 26.3.1", "known_error": "In our tests on 28 metals, its plasma frequencies missed the measured ones by 13% in the median and were mostly too high, most of all in the magnets Fe and FeSn, at 1.7 and 2.6 times the measured."}, "notes": ["BoltzTraP2 interpolated the bands from 120 irreducible k-points. The sums over the Fermi surface are at 300 K, without spin–orbit coupling. The plasma frequency is Drude's, unscreened. All electrons are taken to have one mean free path λ, which isn't calculated. Correlations that make electrons heavier are left out."], "structure": {"cell": {"a": 6.223}, "sites": [["Mg", "4a", 0, 0, 0], ["Ir", "4c", 0.25, 0.25, 0.25], ["Ag", "4d", 0.75, 0.75, 0.75], ["Zn", "4b", 0.5, 0.5, 0.5]], "relaxed_in": "r²SCAN", "starting_structure": "a calculated one from the Alexandria database"}, "values": {"plasma_frequency_eV": 6.7, "rms_fermi_velocity_1e5_m_per_s": 8.95, "resistivity_times_mean_free_path_1e-16_ohm_m2": 10.3}, "ground_state": {"method": "r²SCAN", "program": "dft", "energy_above_hull_meV_per_atom": 78, "magnetic_order": "none"}, "notes_on_the_results": {"notes": ["On their own k-mesh, these sums have 0.32 states per eV and atom at the Fermi level."]}, "run_times": {"this_property": ["r²SCAN single point with band energies, 3 runs (4 atoms, 9×9×9 k-mesh): from 9 s (bands at 56 k-points) to 28 s (bands at 320 k-points) on 4 vCPUs (Intel Xeon), summing to 49 s.", "BoltzTraP2, band interpolation and Boltzmann transport, 2 runs (4 atoms, 3 bands): 6 s (56 irreducible k-points) and 7 s (120 irreducible k-points) on 4 vCPUs (AMD EPYC).", "Together these used 4.1 vCPU-minutes."]}}